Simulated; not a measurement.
{"formula": "WRu3", "space_group": "P6_3/mmc", "property": "electron–phonon coupling and superconductivity", "method": {"name": "Harmonic phonons and their coupling to the electrons by linear response in PBEsol, with spin–orbit coupling, and then the isotropic Eliashberg equations, with an assumed μ* of 0.13, the conventional value (arXiv:cond-mat/9604124), which we take at the phonons' root mean square energy", "program": "dft", "known_error": "In our tests on 11 heavy superconductors it gave 0.4 to 3.4 times the measured transition temperatures, and typically 0.8 times."}, "notes": ["The mesh of phonons stands for a supercell 13 Å wide. The electrons' smearing of 0.4 eV, with which the phonons were calculated, can hide a weak charge-density wave. For the sums over the Fermi surface, the phonons and their coupling were interpolated onto a much denser mesh.", "Our own script gets the gap at 0 K, which is Δ and not 2Δ, from the isotropic transition by Mitrović's fit, the coherence length from that gap, and the penetration depth from λ and the plasma energy, as means over directions for a crystal without defects.", "It's in PBEsol since the DFT code's linear response in r²SCAN doesn't take spin–orbit coupling."], "caution": "Some of these results are doubtful; see the notes after them.", "structure": {"cell": {"a": 5.468, "c": 4.338}, "sites": [["W", "2c", "1/3", "2/3", 0.25], ["Ru", "6h", 0.8333, 0.6666, 0.25]], "relaxed_in": "r²SCAN", "starting_structure": "a calculated one from the Materials Project"}, "values": {"electron_phonon_coupling_lambda": 0.71, "lambda_by_the_element_that_moves": {"W": 0.23, "Ru": 0.48}, "three_lowest_branches_share_of_lambda_percent": 18, "most_strongly_coupled_share_of_the_zone_that_gives_half_of_lambda_percent": 41, "superconducting_temperature_K": 5.8, "superconducting_temperature_at_other_mu_star_K": {"0.10": 7.8, "0.16": 4.1}, "superconducting_temperature_anisotropic_K": 6.2, "superconducting_temperature_by_mcmillans_formula_K": 6.2, "superconducting_temperature_by_allen_and_dynes_formula_K": 6.3, "superconducting_gap_meV": 0.91, "gap_spread_percent": 44, "london_penetration_depth_nm": 47, "coherence_length_nm": 51, "sommerfeld_coefficient_with_phonon_enhancement_mJ_per_K2_per_mol_of_formula_units": 18, "states_of_both_spins_at_fermi_level_per_eV_per_atom": 1.1, "plasma_energy_eV": 5.4, "root_mean_square_fermi_speed_1e6_m_per_s": 0.38, "coupling_weighted_logarithmic_mean_phonon_energy_meV": 19, "coupling_weighted_root_mean_square_phonon_energy_meV": 21, "lambda_times_mean_square_phonon_energy_meV2": 310, "phonon_energy_below_which_half_of_lambda_lies_meV": 20, "highest_phonon_energy_meV": 33}, "ground_state": {"method": "r²SCAN", "program": "dft", "energy_above_hull_meV_per_atom": 0, "magnetic_order": "none"}, "notes_on_the_results": {"notes": ["The values aren't for the structure given, but for the one to which it relaxes again in PBEsol without spin–orbit coupling, where its volume is 1.2% smaller.", "The density of states is averaged over much less than 0.1 eV, and a mean over that range differs from it.", "The anisotropic transition temperature is from equations that let the gap vary over the Fermi surface, and follow the density of states away from the Fermi level. At a quarter of that temperature, the middle 90% of the states at the Fermi level have gaps of 0.78 to 1.20 meV, a spread of 44% of their mean.", "With an eighth of the points on the mesh for the Fermi surface, λ comes out 3% lower, and the transition 0.6 K lower. The full mesh's density of states is within 3% of the converged one. The phonons' own mesh wasn't refined. The phonons were calculated directly at none of the wavevectors that would double the primitive cell, so an instability there could be missed."]}, "run_times": {"this_property": ["PBEsol single point, 2 runs (8 atoms): 3 s (150 k-points) and 8 s (972 k-points) on 4 vCPUs (Intel Xeon 6975P-C).", "PBEsol relaxation (8 atoms, 441 k-points, 7 steps): 13 s on 4 vCPUs (Intel Xeon Platinum 8488C).", "PBEsol+SOC DFPT electron–phonon coupling with its ground state, Boltzmann resistivity and Eliashberg equations (8 atoms, 9×9×9 k-mesh, 3×3×3 q-mesh, 20×20×20 fine k- and q-mesh): 10 h on 60 vCPUs (AMD EPYC).", "Together these used 613 vCPU-hours."]}}